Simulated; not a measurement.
{"formula": "CsCaH3", "space_group": "Pm-3m", "property": "effective masses", "method": {"name": "r²SCAN without spin–orbit coupling or phonons, as the bare bands' conductivity masses, averaged over each edge's carriers at 300 K", "program": "The DFT code and BoltzTraP2 26.3.1", "known_error": "In our tests against HSE06 with spin–orbit coupling, r²SCAN's mean masses were 8% off for the electrons of 12 semiconductors and 13% off for the holes of nine, which were mostly too light."}, "notes": ["The distance to the next band is the least at one k-point, among the states within 0.1 eV of the edge.", "Spin–orbit coupling splits a degenerate valence top, and in our tests on nine cubic crystals made the holes' density-of-states mass 1.8 times lighter.", "The remaining notes are on the crystal's structure and ground state.", "The gap in r²SCAN is typically 20 to 30% too narrow, by our tests."], "caution": "The crystal's structure or ground state is in some doubt; see the notes after the results.", "values": {"electron_mass_mₑ": 0.49, "electron_density_of_states_mass_mₑ": 0.99, "effective_density_of_conduction_states_at_300_K_per_cm3": 2.5e+19, "conduction_bottom_at": "M", "distance_to_the_next_conduction_band_eV": 1.35, "hole_mass_mₑ": 1.1, "hole_density_of_states_mass_mₑ": 3.9, "effective_density_of_valence_states_at_300_K_per_cm3": 1.9e+20, "valence_top_at": "M", "distance_to_the_next_valence_band_eV": 0.0}, "structure": {"cell": {"a": 4.603}, "sites": [["Cs", "1a", 0, 0, 0], ["Ca", "1b", 0.5, 0.5, 0.5], ["H", "3c", 0, 0.5, 0.5]], "relaxed_in": "r²SCAN", "starting_structure": "a calculated one from the Materials Project"}, "ground_state": {"method": "r²SCAN", "program": "dft", "energy_above_hull_meV_per_atom": 6, "magnetic_order": "none"}, "notes_on_the_results": {"notes": ["Two bands meet at the valence top.", "The remaining notes are on the crystal's structure and ground state.", "Learned potentials relaxed some other structures of this formula and put them higher, and DFT didn't calculate them, so one may still be lower."]}, "run_times": {"this_property": ["r²SCAN single point with band energies, 7 runs (5 atoms, 5×5×5 k-mesh): from 5 s (bands at 1 k-point) to 9 s (bands at 86 k-points) on 4 vCPUs (AMD EPYC), summing to 47 s.", "BoltzTraP2, band interpolation and Boltzmann transport (5 atoms, 3 bands, 326 irreducible k-points): 23 s on 4 vCPUs (AMD EPYC).", "Together these used 4.7 vCPU-minutes."]}}